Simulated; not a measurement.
{"formula": "Ta3Mo3N4", "space_group": "P4mm", "property": "surface energy and work function", "of": {"face": "(1 0 1)", "terminations": ["TaMo, with 2 N at 0.52 Å beneath it as cut", "2 Ta, with 2 N at 0.52 Å beneath it as cut"]}, "method": {"name": "r²SCAN on a slab", "program": "dft", "known_error": "In our r²SCAN tests, work functions were 0.2 eV too low on average and up to 0.7 (37 faces of 16 crystals), and five elements' mean surface energies within 21% of measurement; compounds' are untested."}, "notes": ["The surface stress is rough: in our test on one face of a metal, it went from 0.8 to 1.9 N/m with the mesh and the thickness.", "The slab's two sides differ, so its energy and stress are their means, and any pair of numbers is in the order of the terminations.", "The slab is bare and stoichiometric. A learned potential (PET-OMat) chose its cut and starting positions, from which r²SCAN relaxed it, with its middle held. A reconstruction may have been missed, and no other thickness was tried.", "The values leave out spin–orbit coupling."], "structure": {"cell": {"a": 3.029, "c": 12.614}, "sites": [["Ta", "1a", 0, 0, 0], ["Ta", "1a", 0, 0, 0.2928], ["Ta", "1b", 0.5, 0.5, 0.5012], ["Mo", "1a", 0, 0, 0.6521], ["Mo", "1b", 0.5, 0.5, 0.1471], ["Mo", "1b", 0.5, 0.5, 0.794], ["N", "1a", 0, 0, 0.4731], ["N", "1a", 0, 0, 0.8213], ["N", "1b", 0.5, 0.5, 0.3242], ["N", "1b", 0.5, 0.5, 0.9701]], "relaxed_in": "r²SCAN", "starting_structure": "a calculated one from the Materials Project", "slab": {"atoms": 40, "thickness_A": 11.8, "surface_cell": {"a": 3.03, "b": 12.97, "gamma": 90.0}}}, "values": {"mean_surface_energy_J_per_m2": 3.24, "work_function_eV": [4.56, 4.53], "mean_tensile_surface_stress_averaged_over_directions_N_per_m": 2.4, "outer_atoms_move_out_from_slab_middle_A": [{"Ta": -0.18, "Mo": -0.34}, {"Ta": -0.19}]}, "ground_state": {"method": "r²SCAN", "program": "dft", "energy_above_hull_meV_per_atom": 62, "magnetic_order": "none"}, "notes_on_the_results": {"notes": ["The cut breaks 20.4 Ta–Mo (2.82 to 3.37 Å), 15.3 Ta–N (2.17 to 2.18 Å), 12.7 Mo–Mo (2.79 to 3.03 Å), 12.7 Ta–Ta (3.03 to 3.39 Å) and 5.1 Mo–N (2.17 Å) bonds per nm², for the two new faces together."]}, "run_times": {"this_property": ["The learned potential PET-OMat, first guess at the structure, which DFT may not use (10 atoms): 8 s on 4 vCPUs (Intel Xeon).", "The learned potential PET-OMat, screening and relaxations of candidate slabs, 3 runs (at most 112 atoms): from 40 s (1 face) to 2.7 min (14 faces) on 16 vCPUs (AMD EPYC), summing to 5.2 min.", "r²SCAN relaxation in a fixed cell (10 atoms, 144 k-points, cell with vacuum, 5 steps): 25 s on 4 vCPUs (Intel Xeon 6975P-C).", "r²SCAN relaxation in a fixed cell, 2 runs (40 atoms, 36 k-points, cell with vacuum): 37 s (8 steps) and 65 s (7 steps) on 16 vCPUs (AMD EPYC).", "r²SCAN single point, 2 runs (10 atoms): 28 s (324 k-points, cell with vacuum) and 44 s (1,944 k-points) on 4 vCPUs (Intel Xeon).", "r²SCAN single point, 4 runs: from 19 s (10 atoms, 1,980 k-points) to 63 s (40 atoms, 90 k-points, cell with vacuum) on 16 vCPUs (AMD EPYC), summing to 2.8 min.", "Together these used 2.7 vCPU-hours.", "These runs were for 3 cuts of its faces together."]}}